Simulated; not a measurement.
{"formula": "Hg2GeTe4", "space_group": "I-4", "property": "spin–orbit splittings at the band edges", "method": {"name": "r²SCAN with spin–orbit coupling", "program": "dft", "known_error": "In our tests on 11 semiconductors with no atom heavier than tellurium, r²SCAN's split-off energies were typically 5% under the measured ones (in Carrier and Wei, arXiv:cond-mat/0403409), while its gaps are usually too narrow, and its spin splittings have had only one test against measurement (Sakano et al., arXiv:1205.3005)."}, "notes": ["The bands, and so the gap, were made self-consistent with spin–orbit coupling, with no atom moved.", "The remaining notes are on the crystal's structure and ground state.", "The ground state's two gaps alone don't show whether spin–orbit coupling has inverted the bands.", "With spin–orbit coupling a gap in r²SCAN+rVV10 is usually too narrow, unless the bands are inverted, so it needn't be nearer the real one than the gap without."], "caution": "Some of these results are doubtful; see the notes after them.", "values": {"r²SCAN_gap_without_the_coupling_eV": 0.45, "r²SCAN_gap_with_the_coupling_eV": 0.21, "valence_top_at": "Γ", "conduction_bottom_at": "Γ", "valence_spin_splitting_meV": 8, "valence_spin_splitting_coefficient_α_eV_Å": 0.76, "conduction_spin_splitting_meV": 2, "conduction_spin_splitting_coefficient_α_eV_Å": 0.46}, "measured": ["Measured: band gap 0.4 eV (polycrystal, Goldsmid-Sharp estimate from the measured Seebeck maximum)."], "structure": {"cell": {"a": 6.129, "c": 12.134}, "sites": [["Hg", "2a", 0, 0, 0], ["Hg", "2c", 0, 0.5, 0.25], ["Ge", "2b", 0, 0, 0.5], ["Te", "8g", 0.1985, 0.2653, 0.6347]], "relaxed_in": "r²SCAN+rVV10", "starting_structure": "a calculated one, made by putting other elements into a structure from the Materials Project or the Crystallography Open Database and relaxing it with the learned potential PET-OMat"}, "ground_state": {"method": "r²SCAN+rVV10", "program": "dft", "energy_above_hull_meV_per_atom": 0, "magnetic_order": "none"}, "notes_on_the_results": {"notes": ["In so narrow a gap the coupling may have inverted the bands, which this calculation doesn't check.", "r²SCAN's gap with the coupling, 0.21 eV, is well under HSE06's with spin–orbit coupling, 0.49, which can make the spin splittings many times too large.", "Without the coupling, the valence edge at Γ has three levels within 202 meV. With it, the second pair of levels there lies 141 meV lower than the first, and the third 852 meV lower. The closest fit to one threefold level has a split-off energy of 763 meV. That doesn't count as a value, since the coupling may have carried them past the other edge.", "Without the coupling, the conduction edge isn't a threefold level that lies clear of the other bands, so it gets no split-off energy.", "Spins at the valence edge: the band's two branches lie 8.0 meV apart. The edge lies 0.006 Å⁻¹ from Γ, where time reversal makes them meet, and 1.7 meV higher than the band there. Near Γ they part by 2αk, with a linear coefficient α of 0.76 eV Å across [0 0 1] and next to nothing along it. The two branches carry next to no spin. What they have is about 1% of a full spin, and its share on one axis, 50%, doesn't count.", "Spins at the conduction edge: the band's two branches lie 2.5 meV apart. Near Γ they part by 2αk, with a linear coefficient α of 0.46 eV Å across [0 0 1] and next to nothing along it. The spins turn the opposite way to k as k goes round the point, in Dresselhaus's pattern. Their component along any one axis makes up at most 50% of their squared length, with each direction of k weighted by its splitting squared. Rashba's pattern makes up 0% of the spins' squared length, with the same weights.", "The remaining notes are on the crystal's structure and ground state.", "In r²SCAN+rVV10, a gap as narrow as this crystal's is often half the real one, or less."]}, "run_times": {"this_property": ["r²SCAN single point, 2 runs (7 atoms): 6 s (36 k-points) and 9 s (200 k-points) on 4 vCPUs.", "r²SCAN single point with band energies, 2 runs (7 atoms, 5×5×5 k-mesh): 11 s (bands at 3 k-points) and 26 s (bands at 87 k-points) on 4 vCPUs (Intel Xeon 6975P-C).", "r²SCAN+SOC single point with band energies (7 atoms, 75 k-points, with a search for the band edges over many further k-points): 45 s on 16 vCPUs (Intel Xeon).", "Together these used 15 vCPU-minutes."]}}